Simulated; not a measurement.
{"formula": "FeNiAs6", "space_group": "C2/m", "property": "Mössbauer parameters", "of": {"nucleus": "57Fe"}, "method": {"name": "r²SCAN", "program": "dft", "known_error": "In our tests its isomer shifts missed 37 measured ones by 0.07 mm/s on average, and its splittings were typically a quarter off, but far more in FeSi, FeP and FeSe and where d orbitals are nearly degenerate."}, "notes": ["The parameters are for atoms at rest. Velocities are for the γ ray of 14.41 keV. The splitting has the sign of eQVzz, for the excited level's tabulated quadrupole moment Q of +160 mb (Stone, IAEA, INDC(NDS)-0833, 2021).", "The isomer shift is against α-iron, at room temperature, from the density at the nucleus by a straight line that is fitted to the measured shifts of 37 sites."], "caution": "The crystal's structure or ground state is in some doubt; see the notes after the results.", "values": {"sites": {"Fe": {"isomer_shift_mm_per_s": 0.15, "quadrupole_splitting_mm_per_s": -0.27, "Vzz_1e21_V_per_m2": -1.63, "asymmetry": 0.28, "Vzz_axis": "at 63° to its shortest bond (to As)"}}}, "structure": {"cell": {"a": 11.636, "b": 8.245, "c": 8.238, "beta": 134.9}, "sites": [["Fe", "4e", 0.25, 0.25, 0], ["Ni", "4f", 0.25, 0.25, 0.5], ["As", "4i", 0.152, 0, 0.5029], ["As", "4i", 0.1642, 0, 0.8158], ["As", "8j", 0.0043, 0.3495, 0.6617], ["As", "8j", 0.1502, 0.1573, 0.1463]], "relaxed_in": "r²SCAN", "starting_structure": "a calculated one from the Alexandria database"}, "ground_state": {"method": "r²SCAN", "program": "dft", "energy_above_hull_meV_per_atom": 0, "magnetic_order": "none"}, "notes_on_the_results": {"notes": ["By Löwdin's projections, Fe's d orbitals hold 7.09 electrons, and dxy + dx²−y² − (dxz + dyz)/2 − dz² is −0.09, with z along the axis of Vzz. These counts move charge from anions to cations, so they compare only between sites with like neighbours, and to about 0.03 electron. A positive imbalance makes Vzz more positive, but uneven p orbitals, which aren't counted, often outweigh it.", "The remaining notes are on the crystal's structure and ground state.", "The ground state's bands, in r²SCAN, touch or overlap only slightly, and that functional can close a real gap."]}, "run_times": {"this_property": ["r²SCAN single point with electric field gradients, 2 runs (16 atoms): 19 s (288 k-points) and 43 s (9×9×9 k-mesh) on 16 vCPUs (AMD EPYC).", "r²SCAN single point (16 atoms, 288 k-points): 36 s on 16 vCPUs (AMD EPYC).", "Together these used 26 vCPU-minutes."]}}